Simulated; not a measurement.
{"formula": "Nb5ZnSb2", "space_group": "I4/mcm", "property": "Mössbauer parameters", "of": {"nucleus": "121Sb"}, "method": {"name": "r²SCAN", "program": "dft", "known_error": "In our tests its isomer shifts missed 16 measured ones by 0.5 mm/s on average, and its quadrupole couplings missed 83 measured ones of various elements, three of them Sb's, by 10% in the median."}, "notes": ["The parameters are for atoms at rest. Velocities are for the γ ray of 37.13 keV. The coupling is eQVzz, for the ground level's tabulated quadrupole moment Q of −543 mb (Stone, IAEA, INDC(NDS)-0833, 2021).", "The isomer shift is against InSb, from the density at the nucleus by a straight line that is fitted to the measured shifts of 16 sites. In our tests that line put InSb itself at +0.47 mm/s, and not at zero. How well it ranks similar crystals hasn't been tested.", "Spin–orbit coupling is left out, which can move the gradients at and beside Sb. In our tests it moved some heavy elements' by next to nothing, and Bi's in Bi₂Se₃ by over half."], "structure": {"cell": {"a": 10.584, "c": 5.195}, "sites": [["Nb", "4b", 0, 0.5, 0.25], ["Nb", "16k", 0.0727, 0.2188, 0], ["Zn", "4a", 0, 0, 0.25], ["Sb", "8h", 0.1678, 0.6678, 0]], "relaxed_in": "r²SCAN", "starting_structure": "a calculated one, made by putting other elements into a structure from the Materials Project or the Crystallography Open Database and relaxing it with the learned potential PET-OMat"}, "values": {"sites": {"Sb": {"isomer_shift_mm_per_s": 2.66, "quadrupole_coupling_mm_per_s": -5.91, "Vzz_1e21_V_per_m2": 13.5, "asymmetry": 0.31, "Vzz_axis": "along c"}}}, "ground_state": {"method": "r²SCAN", "program": "dft", "energy_above_hull_meV_per_atom": 48, "magnetic_order": "none"}, "notes_on_the_results": {"notes": ["By Löwdin's projections, Sb's valence shell holds 1.38 s and 3.51 p electrons, of which the p orbital along the axis of Vzz holds 1.13 electrons, and the two across it 1.19 each on average. These counts move charge from anions to cations, so they compare only between sites with like neighbours, and to about 0.03 electron. In our tests an imbalance of under 0.2 electron followed the gradient poorly. In a few test crystals an s electron was worth about −19 mm/s of shift, and a p electron +1."]}, "run_times": {"this_property": ["r²SCAN single point with electric field gradients (16 atoms, 648 k-points): 11 s on 16 vCPUs (AMD EPYC).", "r²SCAN single point with electric field gradients (16 atoms, 320 k-points): 20 s on 4 vCPUs (AMD EPYC).", "r²SCAN single point (16 atoms, 320 k-points): 43 s on 4 vCPUs (AMD EPYC).", "Together these used 7.1 vCPU-minutes."]}}